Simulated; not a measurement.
{"formula": "YZn11Ga", "space_group": "C2/m", "property": "orbital make-up of the electronic states", "method": {"name": "r²SCAN, with Löwdin's projections of the states", "program": "our DFT code", "known_error": "In our tests on 61 crystals, our DFT code and VASP agreed within 0.05 eV on a centre and 1 point on a share nine times in ten, but another choice of orbitals often changes a share by 10 to 60% of itself, and typically moves a centre by 0.1 eV, or by 0.3 for an early metal's d and 0.7 for a metal's p."}, "notes": ["Our DFT code projects the states on free atoms' orbitals, made orthogonal by Löwdin's method, and our own script averages over energy, so counts and shares are approximate.", "A shell's centre is the mean energy of the middle 80% of its filled states, over all its element's atoms, and its marks are the means around their 10% and 90% points. Its count includes its share of the bonds, so a formally empty shell has one too.", "In our tests against measurement (in arXiv:1505.05245 and arXiv:2007.11150), r²SCAN put the d states of Zn and Cd 1.6 to 3.2 eV too high.", "Energies are from the Fermi level, and states are counted down to −17 eV. A shell may have gaps between its marks, so its centre is a mean and needn't be a level. Weight in a distant band can pull a mark far out, and the centre too.", "Densities of states are of both spins, and are converged to about 5%, except beside narrow peaks and in dips. Those at the Fermi level are averaged over about 0.1 eV, so beside a steep edge they take in its tail.", "The d shell of Y is wide enough to take in part of the neighbours' states, so its weight in the filled states and at the Fermi level can be too high."], "caution": "Some of these results are doubtful; see the notes after them.", "values": {"filled_shells": {"Y 4d": {"electrons_per_atom": 3.0, "centre_eV": -2.35, "lower_mark_eV": -7.1, "upper_mark_eV": -0.5}, "Zn 3d": {"electrons_per_atom": 10.0, "centre_eV": -7.98, "lower_mark_eV": -8.7, "upper_mark_eV": -7.4}, "Ga 4s": {"electrons_per_atom": 1.5, "centre_eV": -7.54, "lower_mark_eV": -10.6, "upper_mark_eV": -2.5}, "Ga 4p": {"electrons_per_atom": 3.5, "centre_eV": -4.25, "lower_mark_eV": -8.6, "upper_mark_eV": -1.2}}, "states_at_the_fermi_level_per_eV_per_atom": 0.22, "mean_states_per_eV_per_atom_in_ranges_from_the_fermi_level": {"−1.5 to 0 eV": 0.27, "−0.3 to 0 eV": 0.2, "0 to 0.3 eV": 0.23, "0 to 1.5 eV": 0.25}, "shares_at_the_fermi_level_percent": {"Y 4d": 20, "Ga 4p": 9, "Zn 3d": 3, "Ga 4s": 2, "the rest": 66}, "states_at_the_fermi_level_per_eV_per_atom_of_its_element": {"Y 4d": 0.58, "Zn 3d": 0.007, "Ga 4s": 0.049, "Ga 4p": 0.26}}, "structure": {"cell": {"a": 5.214, "b": 12.365, "c": 6.696, "beta": 112.91}, "sites": [["Y", "2a", 0, 0, 0], ["Zn", "2c", 0, 0, 0.5], ["Zn", "4e", 0.25, 0.25, 0], ["Zn", "8j", 0.1118, 0.3903, 0.2166], ["Zn", "8j", 0.1665, 0.1789, 0.3538], ["Ga", "2d", 0, 0.5, 0.5]], "relaxed_in": "r²SCAN", "starting_structure": "a calculated one from the Alexandria database"}, "ground_state": {"method": "r²SCAN", "program": "our DFT code", "energy_above_hull_meV_per_atom": 21, "magnetic_order": "none"}, "notes_on_the_results": {"notes": ["Within 1.5 eV of the Fermi level the density of states, per eV and atom and averaged over about 0.1 eV, is highest (0.40) at −0.95 eV. Within 1.5 eV of the Fermi level it is lowest (0.18) at −0.30 eV.", "The rest of the states lies in shells that aren't named, such as most elements' outer s, or in no orbital, as between the atoms. At the Fermi level it is so large that the named shells are a poor description. Most metals' empty p shells aren't projected on, so their neighbours' counts and shares take in part of that weight."]}, "run_times": {"this_property": ["Our DFT code, r²SCAN single point with density of states (13 atoms, 384 k-points, 2,475-point k-mesh for the density of states): 71 s on 16 vCPUs (AMD EPYC)."]}}